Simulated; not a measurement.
{"formula": "HgAu2F8", "space_group": "P4/mcc", "property": "band gap", "method": {"name": "HSE06, without phonons or spin–orbit coupling, but for the values that name the coupling", "program": "dft", "known_error": "In our one test on a compound with trivalent Cu, Ag or Au, the mixed-valent AgO, HSE06's gap was a few tenths of an eV narrower than the measured one, though it often overstates other metals' gaps between d levels."}, "notes": ["If this gap lies between the filled and the empty d levels of Au, excitations within that shell can absorb light far below it.", "The change that spin–orbit coupling makes to the gap is from HSE06 made self-consistent with it."], "caution": "The crystal's structure or ground state is in some doubt; see the notes after the results.", "values": {"band_gap_eV": 3.63, "gap_type": "direct", "valence_top_at": "M", "conduction_bottom_at": "M", "least_direct_gap_eV": 3.63, "band_gap_with_spin_orbit_eV": 3.5, "least_direct_gap_with_spin_orbit_eV": 3.5}, "structure": {"cell": {"a": 5.786, "c": 10.452}, "sites": [["Hg", "2a", 0, 0, 0.25], ["Au", "4e", 0, 0.5, 0], ["F", "16n", 0.152, 0.3131, 0.1286]], "relaxed_in": "r²SCAN", "starting_structure": "a measured one from the Crystallography Open Database"}, "ground_state": {"method": "r²SCAN", "program": "dft", "energy_above_hull_meV_per_atom": 0, "band_gap_eV": 2.11, "band_gap_with_spin_orbit_eV": 1.97, "magnetic_order": "none"}, "notes_on_the_results": {"notes": ["In hindsight, the test on AgO probably shows no error of HSE06's.", "The remaining notes are on the crystal's structure and ground state.", "Learned potentials relaxed some other structures of this formula and put them higher, and DFT didn't calculate them, so one may still be lower."]}, "run_times": {"this_property": ["HSE06 single point (22 atoms, 32 k-points): 27 s on 16 vCPUs (AMD EPYC).", "HSE06 single point with band energies (22 atoms, 18 k-points, bands at 1 k-point): 29 s on 16 vCPUs (AMD EPYC).", "HSE06+SOC single point with band energies (22 atoms, 18 k-points, bands at 1 k-point): 6.0 min on 16 vCPUs (AMD EPYC).", "Together these used 1.8 vCPU-hours."]}}